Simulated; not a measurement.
{"formula": "Fe2Co5", "space_group": "C2/m", "property": "electric field gradients and quadrupole couplings", "method": {"name": "r²SCAN", "program": "dft", "known_error": "In our tests on 74 crystals, none a known magnet or with a U, 83 quadrupole couplings lay typically 10% from the measured ones, but small ones can be far off, and in four salts with nearly degenerate d orbitals Fe's Mössbauer splittings were mostly 1.6 to 3 times too large."}, "notes": ["The gradients are for atoms at rest. Vzz is the tensor's principal value of largest size. A coupling is the size of eQVzz/h, for the isotope's tabulated quadrupole moment Q (Stone, IAEA, INDC(NDS)-0833, 2021). A site's number counts its element's sites in the structure's order.", "The gradients are those of the magnetic state, whose order, uneven filling of the orbitals or slight distortion can give a site a gradient or an asymmetry that the structure's symmetry forbids. Where it makes a site's atoms differ, the largest is given. An NQR line leaves out the hyperfine field of that order, which would split it.", "The remaining notes are on the crystal's structure and ground state.", "r²SCAN puts the magnetic metals Cr, Fe and Co too low in energy beside many of their compounds, so one that has been made can seem unstable, most of all where that element is among its competing phases.", "r²SCAN can give a metal moments that are too large, or that the real one lacks, and can choose the wrong order."], "caution": "Some of these results are doubtful; see the notes after them.", "structure": {"cell": {"a": 8.935, "b": 2.814, "c": 6.312, "beta": 98.29}, "sites": [["Fe", "4i", 0.4287, 0, 0.2866], ["Co", "2a", 0, 0, 0], ["Co", "4i", 0.1421, 0, 0.4279], ["Co", "4i", 0.2846, 0, 0.8584]], "relaxed_in": "r²SCAN", "starting_structure": "a calculated one from the Alexandria database"}, "values": {"sites": {"Fe": {"Vzz_1e21_V_per_m2": 0.72, "asymmetry": 0.66}, "Co1": {"Vzz_1e21_V_per_m2": 1.78, "asymmetry": 0.67, "Vzz_axis": "at 35° to its shortest bond (to Co)", "isotope": "59Co", "quadrupole_coupling_size_MHz": 18.0, "highest_NQR_line_MHz": 3.68}, "Co2": {"Vzz_1e21_V_per_m2": 0.68, "asymmetry": 0.38, "Vzz_axis": "at 72° to its shortest bond (to Fe)", "isotope": "59Co", "quadrupole_coupling_size_MHz": 6.89, "highest_NQR_line_MHz": 1.45}, "Co3": {"Vzz_1e21_V_per_m2": -1.31, "asymmetry": 0.28, "Vzz_axis": "at 90° to its shortest bond (to Co)", "isotope": "59Co", "quadrupole_coupling_size_MHz": 13.3, "highest_NQR_line_MHz": 2.84}}}, "ground_state": {"method": "r²SCAN", "program": "dft", "energy_above_hull_meV_per_atom": 11, "magnetic_order": "ferromagnetic"}, "notes_on_the_results": {"notes": ["By Löwdin's projections, Co1's d orbitals hold 7.75 electrons, and dxy + dx²−y² − (dxz + dyz)/2 − dz² is +0.07, with z along the axis of Vzz; Co2's d orbitals hold 7.75 electrons, and dxy + dx²−y² − (dxz + dyz)/2 − dz² is +0.03, with z along the axis of Vzz; Co3's d orbitals hold 7.72 electrons, and dxy + dx²−y² − (dxz + dyz)/2 − dz² is −0.04, with z along the axis of Vzz. These counts move charge from anions to cations, so they compare only between sites with like neighbours, and to about 0.03 electron. A positive imbalance makes Vzz more positive, but uneven p orbitals, which aren't counted, often outweigh it.", "At Fe, a coarser mesh of k-points may change the gradient by up to a quarter, or by 0.04 × 10²¹ V/m² where it is small."]}, "run_times": {"this_property": ["r²SCAN single point with electric field gradients, 2 runs (7 atoms, spin-polarised): 91 s (2,450 k-points) and 3.9 min (5,400 k-points) on 16 vCPUs (AMD EPYC).", "r²SCAN single point (7 atoms, 1,152 k-points, spin-polarised): 55 s on 16 vCPUs (AMD EPYC).", "Together these used 1.7 vCPU-hours."]}}